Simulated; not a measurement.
{"formula": "Ba4ZrRu3O12", "space_group": "R-3m", "property": "vacancy", "of": {"defect": "O vacancy", "site": ["O", "18h", 0.1553, 0.8447, 0.4556], "charge": 0}, "method": {"name": "r²SCAN supercell, relaxed in a fixed cell", "program": "dft", "known_error": "In 25 pure metals the vacancy's energy was 0.3 eV from the measured one on average and up to 1.1 eV off, and O's in twelve oxides 0.8 eV and up to 1.9; no alloy or metallic compound was checked, and of magnetic compounds only two oxides, whose O vacancies were 0.3 and 0.9 eV too high."}, "notes": ["It is in an antiferromagnetic supercell of 80 atoms that repeats every 11.6 Å.", "In the compound the chemical potential of O is at most its element's, and wherever it is lower, the vacancy costs less by as much.", "Only the neutral defect was calculated, though in a crystal with a gap a charged one may cost less.", "An element's sites are numbered in the order in which the structure lists them.", "The remaining notes are on the crystal's structure and ground state.", "r²SCAN can choose the wrong magnetic order, or give one to a crystal that really has none."], "caution": "The crystal's structure or ground state is in some doubt; see the notes after the results.", "structure": {"cell": {"a": 5.809, "c": 28.891}, "sites": [["Ba", "6c", 0, 0, 0.129], ["Ba", "6c", 0, 0, 0.2865], ["Zr", "3a", 0, 0, 0], ["Ru", "3b", 0, 0, 0.5], ["Ru", "6c", 0, 0, 0.4127], ["O", "18h", 0.1553, 0.8447, 0.4556], ["O", "18h", 0.1633, 0.8367, 0.6256]], "relaxed_in": "r²SCAN", "starting_structure": "a calculated one from the Materials Project"}, "values": {"formation_energy_with_its_atom_put_in_its_element_eV": 3.63, "the_same_with_no_atom_moved_eV": 4.11, "element_as": "O₂ molecules", "change_of_net_moment_muB": 0.0}, "ground_state": {"method": "r²SCAN", "program": "dft", "energy_above_hull_meV_per_atom": 0, "magnetic_order": "antiferromagnetic", "kind_of_order_is_decided_in_this_method": false}, "notes_on_the_results": {"notes": ["Of the sites that DFT relaxed, the cheapest is O1.", "Relaxing moves the nearest atoms: 2 Ru by 0.09 Å inwards on average.", "The crystal's gap in r²SCAN is 0.33 eV, and the vacancy leaves 1.0 electrons in it, about 0.1 eV above the valence band.", "A learned potential (PET-OMat) gave DFT its first guesses, and found no other low minimum by pushing the atoms around this vacancy. Also relaxed: another O1, 0.01 eV higher (its largest move is O's 0.20 Å and its highest filled level lies about 0.1 eV above the valence band); O2, 0.73 eV higher (its largest move is O's 0.20 Å and its highest filled level lies about 0.2 eV above the valence band); another O2, 0.76 eV higher (its largest move is O's 0.17 Å and its highest filled level lies about 0.3 eV above the valence band).", "The remaining notes are on the crystal's structure and ground state.", "The magnetic order is undecided, since the states that were compared may fill their orbitals differently.", "Without a U, the gap in r²SCAN of a compound with moments on an open d shell can be several times too narrow.", "The ground state leaves out spin–orbit coupling, which is strong on Ru, and can change or remove the moments, and with them the order and any gap."]}, "run_times": {"this_property": ["The learned potential PET-OMat, relaxations of a supercell with a vacancy (79 atoms, 4 defect positions): 78 s on 16 vCPUs (AMD EPYC).", "r²SCAN relaxation in a fixed cell, 5 runs (2×2×2 k-mesh, spin-polarised): from 71 s (79 atoms, 6 steps) to 5.3 min (79 atoms, 10 steps) on 16 vCPUs (Intel Xeon), summing to 12 min.", "r²SCAN single point, 10 runs (spin-polarised): from 22 s (40 atoms, 16 k-points) to 7.0 min (79 atoms, 48 k-points) on 16 vCPUs, summing to 24 min.", "Together these used 10 vCPU-hours.", "Its runs, timed or not, include those on the perfect crystal, but not any shared ones behind its element's energy."]}}